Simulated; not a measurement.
{"molecule": "InHEt", "what": "The cross section and rate for the ionisation of ethylhydridoindium by electrons, with its polarisability, in the gas", "formula": "C2H6In", "ligands": {"Et": "ethyl"}, "about": "Each species is calculated as one molecule in vacuum, in its lowest form found. Molecules are chosen to fill series, and some have never been made.", "series": ["The ions of MHEt, in the gas", "The ions of InEtX, in the gas", "The ions of InHX, in the gas", "The ions of InHₙEt, in the gas", "The ions of InH₂₋ₙEtₙ, in the gas", "The ions of InHEtₙ, in the gas"], "method": {"structure": "The lowest form found of the neutral, a doublet, from starts that the learned potential OrbMol-v2 proposed. It was relaxed in ωB97X-D3(BJ), in PySCF.", "cross_section": "The binary-encounter-Bethe (BEB) model of Kim and Rudd (Phys. Rev. A 50, 3954), a formula with no fitted constant, on the binding and kinetic energies of Hartree–Fock orbitals from PySCF 2.15.1. Those are in def2-TZVP. The level with the largest share (100%) of the orbital that ωB97X-D3(BJ)'s ion lacks is moved to ωB97M-V's vertical ionisation energy, as is any that lies above that, and the others keep Hartree–Fock's energies, which are often too deep. The rates depend strongly on those levels, so they're rougher than the peak. It's the total over all the ions that a collision gives, but leaves out excitation followed by autoionisation. Orbitals of like energies are listed together. Atoms beyond Ne have that basis uncontracted, and SBKJC core potentials, after Huo and Kim (Chem. Phys. Lett. 319, 576). Ionisation from those cores is left out.", "on_G₀W₀'s_levels": "The same sum, on ωB97X-D3(BJ)'s orbitals in that basis, with their binding energies from PySCF's G₀W₀ (density-fitted, by analytic continuation), and with no level moved. Each estimates a band of the photoelectron spectrum, without spin–orbit coupling, though beyond about 20 eV a real band often breaks up into satellites. Levels that DFT puts deeper than 40 eV only keep DFT's energies, and are marked so. A level's make-up is Löwdin's, in the free atoms' orbitals. Each spin has levels of its own, which only roughly stand for the ion's multiplets.", "dipole_and_polarisability": "ωB97M-V without its VV10 term, in PySCF, with all electrons in x2c-TZVPPall and diffuse functions. The polarisability is the electronic part alone, from the dipole in small static fields."}, "checks_against_measurements": ["On 13 measured peak cross sections of main-group molecules (etchants, CO2 and halides of Si, Ga, Ge and Sn), BEB on Hartree–Fock's levels is off by a mean of 1.54 Å² (20.6%), and it misses the limits that were set beforehand (20% in values, 50% in their differences, and 85% of those with the right sign). Its mean signed error is -9.8%, and its largest is 3.71 Å². Its differences between related molecules are 38% off, and 10 of the 11 that are clearly not zero have the right sign. On those 13, BEB on G₀W₀'s levels is off by 22.7%, and misses the limits too. On 7 more (alcohols, oxides of nitrogen and C2H2), which are too few to judge, the two are off by 12.5% and 20.6%, or 16.1% and 19.5% with a rough value for SiMe4.", "The rates, and the cross sections away from the peak, aren't checked.", "On 240 measured photoelectron bands up to 20 eV, of 50 small closed-shell molecules with no metal (matched in order), G₀W₀ is off by a mean of 0.24 eV (1.6%) and at most 1.0 eV, which passes the limit of 3% that was set beforehand. On 58 measured first bands of closed shells, many with heavy atoms, G₀W₀ is off by a mean of 0.15 eV (1.3%) and at most 0.5 eV, which passes the limit of 3% that was set beforehand. Radicals' aren't checked.", "On 16 measured polarisabilities (of hydrides, halides, three metallocenes and OsO4), ωB97M-V is off by a mean of 0.31 Å³ (3.6%), which passes the limit of 6% that was set beforehand, as do its trends. It had no case like this one, so this counts as unchecked."], "vertical_ionisation_energy_eV": {"ωB97M-V": 7.04, "PBE0-D3(BJ)": 7.04, "r²SCAN-D4": 7.1, "B2GP-PLYP-D3(BJ)": 7.01, "CCSD(T)": 7.0}, "Hartree–Fock_orbitals_[binding_eV,kinetic_eV,electrons]": [[7.3, 18.4, 1, "moved to the ionisation energy"], [9.3, 26.1, 1], [10.3, 26.9, 1], [12.7, 20.0, 1], [13.3, 27.9, 2], [13.5, 24.3, 1], [13.9, 30.7, 1], [14.2, 26.9, 1], [15.6, 24.6, 2], [16.2, 24.3, 2], [22.3, 35.2, 2], [26.9, 74.8, 2], [27.6, 120.4, 8], [28.0, 86.9, 2], [97.0, 89.6, 6], [144.3, 59.7, 2], [305.1, 435.9, 4]], "BEB_cross_section_Å²": {"8 eV": 0.206, "10 eV": 0.69, "12 eV": 1.33, "15 eV": 2.49, "20 eV": 4.78, "30 eV": 7.74, "50 eV": 10.2, "70 eV": 10.6, "100 eV": 10.2, "200 eV": 8.08, "500 eV": 4.83, "1000 eV": 2.97}, "its_peak": {"eV": 70, "Å²": 10.6}, "BEB_rate_coefficient_for_Maxwellian_electrons_m³_per_s": {"kT = 2 eV": {"value": 8.1e-16, "with_the_methods'_highest_and_lowest_ionisation_energies": [7.8e-16, 8.3e-16]}, "kT = 3 eV": {"value": 4.2e-15, "with_the_methods'_highest_and_lowest_ionisation_energies": [4.1e-15, 4.3e-15]}, "kT = 5 eV": {"value": 2e-14, "with_the_methods'_highest_and_lowest_ionisation_energies": [2e-14, 2e-14]}, "kT = 10 eV": {"value": 8.4e-14, "with_the_methods'_highest_and_lowest_ionisation_energies": [8.4e-14, 8.5e-14]}}, "on_G₀W₀'s_levels": {"G₀W₀_levels_[binding_eV,kinetic_eV,electrons,make-up]": [[7.2, 20.4, 1, "46% In 5p, 22% In 5s"], [9.1, 27.0, 1, "43% C 2p, 31% H 1s"], [9.7, 27.6, 1, "42% C 2p, 35% H 1s"], [12.4, 24.6, 1, "35% H 1s, 31% C 2p"], [12.6, 28.5, 3, "51% C 2p, 41% H 1s"], [13.1, 28.5, 1, "60% C 2p, 21% H 1s"], [13.4, 25.3, 1, "45% C 2p, 27% H 1s"], [14.6, 24.5, 2, "60% C 2p, 26% H 1s"], [15.2, 24.8, 2, "64% C 2p, 31% H 1s"], [20.0, 36.8, 2, "37% C 2s, 36% H 1s"], [23.6, 99.1, 2, "73% In 4d"], [24.2, 118.8, 8, "97% In 4d"], [24.3, 61.6, 2, "42% C 2s, 33% In 4d"], [84.8, 89.9, 6, "100% In 4p", "DFT's"], [127.9, 60.5, 2, "99% In 4s", "DFT's"], [279.2, 435.5, 4, "99% C 1s", "DFT's"]], "BEB_cross_section_Å²": {"8 eV": 0.164, "10 eV": 0.656, "12 eV": 1.32, "15 eV": 2.69, "20 eV": 5.21, "30 eV": 8.55, "50 eV": 11.1, "70 eV": 11.5, "100 eV": 11.1, "200 eV": 8.82, "500 eV": 5.27, "1000 eV": 3.23}, "its_peak": {"eV": 69, "Å²": 11.5}, "BEB_rate_coefficient_for_Maxwellian_electrons_m³_per_s": {"kT = 2 eV": 7.9e-16, "kT = 3 eV": 4.3e-15, "kT = 5 eV": 2.1e-14, "kT = 10 eV": 9.2e-14}, "agreement": "Its first level, at 7.15 eV, is 2% above ωB97M-V's vertical ionisation energy. Its peak is 9% above that on Hartree–Fock's levels, and its rate at kT = 3 eV is 3% above theirs."}, "in_ωB97M-V": {"dipole_moment_D": 0.79, "mean_polarisability_Å³": 11.4}, "atoms_in_ωB97X-D3(BJ)_Å": "In 0.000 0.000 0.000; H 0.561 0.295 -1.645; C 0.707 0.298 3.071; C 1.268 0.589 1.681; H -0.243 0.814 3.234; H 0.521 -0.770 3.212; H 1.395 0.618 3.862; H 2.224 0.078 1.522; H 1.462 1.658 1.544", "run_times": ["ωB97X-D3(BJ) relaxations of a neutral species, with its vibrations, and its single points in four functionals and with spin–orbit coupling, and its ions at that structure, its Hartree–Fock orbitals and its dipole in small fields, in PySCF (9 atoms): 428 s on 4 vCPUs (AMD EPYC).", "ωB97X-D3(BJ) single points of a neutral and its cation, with the neutral's Hartree–Fock orbitals and G0W0 levels, in PySCF (9 atoms): 22 s on 4 vCPUs (AMD EPYC)."]}